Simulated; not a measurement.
{"formula": "LaF3", "space_group": "P-3c1", "property": "surface energy and band edges", "of": {"face": "(1 0 -1 1)", "termination": "F, with half a plane of F at 0.12 Å, half a plane of F at 0.32 Å and La at 0.68 Å beneath it as cut"}, "method": {"name": "r²SCAN on a slab, with HSE06 for the band edges that are marked so", "program": "dft", "known_error": "In our tests on ten faces, ionisation energies were on average 0.4 eV off in HSE06 and 0.8 in r²SCAN, and up to 1.1 and 1.7 too low (MgO), and seven faces' affinities 0.3 and 0.4 eV off on average, and up to 0.9 and 1.2; the surface energy is untested."}, "notes": ["The band edges are the crystal's own, and leave out the face's states in the gap.", "The cut isn't flat, but goes round some atoms.", "The cut breaks 21.7 La–F (2.42 to 3.02 Å) bonds per nm², for the two new faces together.", "The slab is bare and stoichiometric. A learned potential (PET-OMat) chose its cut and starting positions, from which r²SCAN relaxed it, with its middle held. A reconstruction may have been missed.", "The remaining notes are on the crystal's structure and ground state.", "The gap of a halide in r²SCAN is typically 25 to 35% too narrow, by our tests."], "caution": "Some of these results are doubtful; see the notes after them.", "structure": {"cell": {"a": 7.184, "c": 7.35}, "sites": [["La", "6f", 0.3419, 0, 0.25], ["F", "2a", 0, 0, 0.25], ["F", "4d", "1/3", "2/3", 0.1828], ["F", "12g", 0.0562, 0.3678, 0.9187]], "relaxed_in": "r²SCAN", "starting_structure": "a measured one from the Crystallography Open Database", "slab": {"atoms": 120, "thickness_A": 23.7, "surface_cell": {"a": 7.18, "b": 10.28, "gamma": 69.5}}}, "values": {"surface_energy_J_per_m2": 0.8, "ionisation_energy_eV": 8.84, "electron_affinity_eV": 1.78, "ionisation_energy_hse06_eV": 9.89, "electron_affinity_hse06_eV": 0.11, "gap_at_face_eV": 6.73, "filled_surface_states_above_valence_top_eV": 0.34, "tensile_surface_stress_averaged_over_directions_N_per_m": 0.7, "outer_atoms_move_out_from_slab_middle_A": {"F": -0.19}}, "measured": ["Measured on LaF3 (P-3c1): ionisation energy 11.7 eV (film, ultraviolet photoemission threshold)."], "ground_state": {"method": "r²SCAN", "program": "dft", "energy_above_hull_meV_per_atom": 0, "magnetic_order": "none"}, "notes_on_the_results": {"notes": ["The gap is wider than any in our tests, so the band edges may be off by more than in those."]}, "run_times": {"this_property": ["The learned potential PET-OMat, first guess at the structure, which DFT may not use (24 atoms): 10 s on 4 vCPUs (AMD EPYC).", "The learned potential PET-OMat, screening and relaxations of candidate slabs, 3 runs (at most 128 atoms): from 2.0 min (1 face) to 12 min (12 faces) on 16 vCPUs (AMD EPYC), summing to 16 min.", "r²SCAN relaxation in a fixed cell, 6 runs (cell with vacuum): from 20 s (48 atoms, 9 k-points, 7 steps) to 1.7 min (120 atoms, 6 k-points, 8 steps) on 16 vCPUs (AMD EPYC), summing to 4.4 min.", "r²SCAN single point, 6 runs: from 10 s (24 atoms, 36 k-points) to 29 s (48 atoms, 4 k-points, cell with vacuum) on 4 vCPUs (AMD EPYC), summing to 1.8 min.", "r²SCAN single point, 6 runs (cell with vacuum): from 13 s (48 atoms, 9 k-points) to 52 s (120 atoms, 6 k-points) on 16 vCPUs (AMD EPYC), summing to 2.5 min.", "r²SCAN single point with band energies, 3 runs (cell with vacuum): from 26 s (72 atoms, 9 k-points, bands at 8 k-points) to 2.0 min (120 atoms, 6 k-points, bands at 17 k-points) on 16 vCPUs (AMD EPYC), summing to 3.4 min.", "r²SCAN single point with band energies, 2 runs (24 atoms, bands at 1 k-point): 10 s (18 k-points) and 10 s (3×3×3 k-mesh) on 4 vCPUs (AMD EPYC).", "HSE06 single point (24 atoms, 18 k-points): 18 s on 16 vCPUs (AMD EPYC).", "HSE06 single point, 2 runs (48 atoms, 4 k-points, cell with vacuum): 8.2 to 19 min each on 16 vCPUs (AMD EPYC).", "HSE06 single point (72 atoms, 4 k-points, cell with vacuum): 1.9 min on 16 vCPUs (AMD EPYC).", "Together these used 15 vCPU-hours.", "These runs were for 3 cuts of its faces together."]}}